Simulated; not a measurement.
{"formula": "SrMg2WN4", "space_group": "Pmn2_1", "property": "Seebeck coefficient against doping and temperature", "of": {"carriers": "holes"}, "method": {"name": "Boltzmann equation at a constant relaxation time, on r²SCAN's bands with spin–orbit coupling", "program": "The DFT code and BoltzTraP2 26.3.1", "known_error": "In our only tests with gaps over 1 eV in r²SCAN, on three oxides and TiCoSb, whose gaps reach 2.2 eV, it fell short of all 14 measured coefficients, typically by a third."}, "notes": ["BoltzTraP2 interpolated the bands from 166 k-points that symmetry leaves distinct, and misses further points near the edges by about 2 meV.", "Each mass is that of one parabolic band with as many holes and the same conductivity or Seebeck coefficient.", "The values without an axis are for grains of all orientations side by side.", "While one sign of carrier conducts, the coefficient depends on how the relaxation time changes with energy, and not on its length. The second set of values has scattering in proportion to the density of states, which in doped crystals missed measurements by more, nearly always falling short, and sometimes had the wrong sign.", "Doping only moves the Fermi level in the static crystal's bands, which is crude at 10²¹ per cm³. Phonon drag and polarons are left out, and whether the crystal can be so doped or so heated isn't calculated.", "The remaining notes are on the crystal's structure and ground state.", "The gap in r²SCAN is typically 20 to 30% too narrow, by our tests."], "caution": "Some of these results are doubtful; see the notes after them.", "structure": {"cell": {"a": 7.481, "b": 5.738, "c": 5.477}, "sites": [["Sr", "2a", 0, 0.1852, 0], ["Mg", "4b", 0.2472, 0.3285, 0.4843], ["W", "2a", 0, 0.804, 0.477], ["N", "2a", 0, 0.1317, 0.5234], ["N", "2a", 0, 0.7573, 0.139], ["N", "4b", 0.2014, 0.6643, 0.6108]], "relaxed_in": "r²SCAN", "starting_structure": "a calculated one from the Alexandria database"}, "values": {"net_doping_per_cm3": [1e+18, 1e+19, 1e+20, 1e+21], "seebeck_coefficient_microvolt_per_K": {"300 K": [678, 480, 289, 134], "600 K": [785, 587, 390, 201], "900 K": [827, 629, 431, 235]}, "seebeck_coefficient_with_scattering_by_density_of_states_microvolt_per_K": {"300 K": [585, 388, 197, 59], "600 K": [702, 504, 309, 133], "900 K": [766, 568, 370, 182]}, "seebeck_coefficient_by_axis_microvolt_per_K": {"a": {"300 K": [675, 478, 286, 132], "600 K": [782, 583, 386, 198], "900 K": [822, 623, 425, 229]}, "b": {"300 K": [692, 494, 303, 142], "600 K": [795, 596, 399, 209], "900 K": [837, 638, 440, 244]}, "c": {"300 K": [672, 474, 283, 132], "600 K": [786, 588, 391, 205], "900 K": [834, 636, 438, 244]}}, "conductivity_over_relaxation_time_1e18_per_ohm_m_s": {"300 K": [0.014, 0.14, 1.4, 12], "600 K": [0.01, 0.1, 1.0, 9.5], "900 K": [0.0081, 0.081, 0.81, 7.6]}, "conductivity_over_relaxation_time_by_axis_1e18_per_ohm_m_s": {"a": {"300 K": [0.026, 0.26, 2.6, 21], "600 K": [0.019, 0.19, 1.9, 17], "900 K": [0.015, 0.15, 1.4, 13]}, "b": {"300 K": [0.0081, 0.08, 0.8, 7.3], "600 K": [0.0065, 0.065, 0.65, 6.1], "900 K": [0.0053, 0.053, 0.53, 5.1]}, "c": {"300 K": [0.0079, 0.078, 0.76, 6.2], "600 K": [0.0057, 0.057, 0.56, 5.1], "900 K": [0.0045, 0.045, 0.45, 4.2]}}, "fermi_level_below_the_valence_band_top_eV": {"300 K": [-0.13, -0.07, -0.01, 0.07], "600 K": [-0.34, -0.22, -0.1, 0.03], "900 K": [-0.58, -0.4, -0.22, -0.03]}, "conductivity_mass_in_electron_masses": {"300 K": [2.0, 2.0, 2.1, 2.4], "600 K": [2.7, 2.7, 2.7, 3.0], "900 K": [3.5, 3.5, 3.5, 3.7]}, "seebeck_mass_in_electron_masses": {"300 K": [4.2, 4.2, 4.3, 5.2], "600 K": [4.8, 4.8, 4.8, 4.9], "900 K": [4.4, 4.4, 4.4, 4.3]}, "highest_power_factor_over_relaxation_time_1e10_W_per_m_K2_s": {"300 K": 21, "600 K": 38, "900 K": 42}, "doping_at_that_power_factor_per_cm3": {"300 K": 1e+21, "600 K": 1e+21, "900 K": 1e+21}, "seebeck_coefficient_at_that_power_factor_microvolt_per_K": {"300 K": 134, "600 K": 201, "900 K": 235}, "gap_of_these_bands_eV": 3.27}, "ground_state": {"method": "r²SCAN", "program": "dft", "energy_above_hull_meV_per_atom": 23, "magnetic_order": "none"}, "notes_on_the_results": {"notes": ["The bands have a gap of 3.27 eV, against a gap of 3.27 eV without spin–orbit coupling.", "Within 0.3 eV of their top, the valence bands have maxima at a point near k = (0, 0.5, 0.31) (2 valleys), at the zone-boundary point k = (0, 0.5, 0) (one valley, 0.06 eV lower), at the zone-boundary point k = (0, 0.5, 0.5) (one valley, in one spin–orbit branch, 0.07 eV lower), at the zone-boundary point k = (0, 0.5, 0) (one valley, 0.07 eV lower) and further off at other points. Here k is in the reciprocal axes of the conventional cell. Valleys with a barrier of under 15 meV between them count as one. Where the coupling parts the spins, a valley that is named for a point may lie beside it.", "The highest power factor is sought among the dopings of 10¹⁷ to 10²¹ per cm³ that give the coefficient the carriers' own sign, and leave the Fermi level within 0.5 eV of the gap. At 300, 600 and 900 K it is still rising at one of those limits."]}, "run_times": {"this_property": ["r²SCAN+SOC single point with band energies, 3 runs (16 atoms, 36 k-points): from 10 s (bands at 23 k-points) to 52 s (bands at 144 k-points) on 16 vCPUs (AMD EPYC), summing to 75 s.", "BoltzTraP2, band interpolation and Boltzmann transport (16 atoms, 30 bands, 166 irreducible k-points): 9 s on 4 vCPUs (AMD EPYC).", "BoltzTraP2, band interpolation and search for valleys (16 atoms, 30 bands, 166 irreducible k-points): 2 s on 4 vCPUs (Intel Xeon).", "Together these used 21 vCPU-minutes."]}}